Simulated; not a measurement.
{"title": "Diffusion of Li through TiSi, by Si vacancies", "series": ["Guests in TiSi, on the Si site", "Li in silicides, on a non-metal's site"], "method": "Plane-wave PAW DFT in our DFT code, in a neutral periodic cell of the ideal crystal, of fixed size, at 0 K, with no zero-point energy or spin–orbit coupling. The learned potential PET-MAD-S 1.6 proposed starting structures, and gives none of the values. r²SCAN relaxed them with quicker settings: a 2×2×2 k-mesh, a smearing of 0.2 eV, coarser grids, larger cores for a host's late metals, and plane waves that fade out around 390 eV. r²SCAN's energies are single points at those structures, on a 6×6×5 mesh (interpolated from a coarser one) with that cutoff at 390 eV and a search for lower electronic and magnetic states, and are extrapolated from a smearing of 0.1 eV to none. PBEsol, RPBE and optB86b-vdW gave single points on the coarse mesh, with spin only where r²SCAN has moments and with those structures stretched to each one's own lattice, and take r²SCAN's correction for the mesh.", "search": "The potential found 22 forms and tried 86 paths between them. r²SCAN then made 18 relaxations, screened the saddles that could matter by single points, and made 10 climbing-image elastic bands, from bent starts. No saddle's vibrations were calculated. The search allows one vacancy, within 5.0 Å of the guest, and at most one host atom on a wrong site, so it leaves out clusters of vacancies. This is diffusion through the perfect lattice, while in a real film grain boundaries are often much faster.", "definitions": "The migration barrier is the highest saddle of the lowest path found on which the guest can travel without end, over the defect's lowest form. The pair has to travel as a whole, so the vacancy must also get round the guest, or leave it and come back. A binding energy is positive where the two attract. The activation energies are the highest saddle over the lone guest on its site, with and without the cost of making the vacancy, and hold at low temperature while few guests are paired. But where a vacancy costs less than the binding energy, most guests on these sites are paired in equilibrium, so the one with equilibrium vacancies counts from the pair, and equals the migration barrier. Clusters aren't allowed for. A guest that prefers another sort of site has to pay that difference too. A removed host atom goes to a reservoir at either of two limits. Each is where the host meets that pure element (hexagonal close-packed Ti; diamond-cubic Si) or, if that comes first, where the other element's vacancies cost nothing. Each method has its own limits, which are named as in r²SCAN. These are outer bounds, which ignore antisites, the host's other compounds and any that the guest would form. A relaxation volume is by how much the defect would swell the crystal at a fixed shape (which the bulk modulus also assumes), and directions are on the conventional cell's three axes.", "known_errors": "Against measurements, the main method's activation energies with equilibrium vacancies, taken at a pure element's chemical potential or midway between the two and not at these records' narrower limits, were 51% off on average (2.25 eV, and at worst 101% too high, for Mo in MoSi₂) for 10 cases in TiC, ZrC, NbC, NiAl, MoSi₂, TiSi₂, CoSi₂ and TiN, and 9 were too high. That misses our mark for the values. The other functionals erred alike. The cell's size and the search's limits explain a part. The rest, which wasn't tested, is probably that real samples are off stoichiometry, and diffuse by clusters of defects or along boundaries. So diffusion in a real film may be many decades faster. The barrier wasn't checked apart from the other terms. In tests, a final mesh 1.6 times as dense moved 9 barriers by 0.01 eV on average (0.4% of their size, and 0.03 eV at most), and 21 vacancies' formation energies by 0.03 eV on average (1.4% of their size, and 0.13 eV at most). Cells of twice the size moved 14 barriers by 0.09 eV on average (3.0% of their size, and 0.39 eV at most), and 12 vacancies' formation energies by 0.07 eV on average (2.3% of their size, and 0.29 eV at most). VASP in our DFT code's place moved 7 barriers by 0.01 eV on average (0.3% of their size, and 0.02 eV at most), and 4 vacancies' formation energies by 0.01 eV on average (0.3% of their size, and 0.02 eV at most). The search can miss a lower path or form. Of 53 routes that a test searched again, twice as hard and with other potentials, 4 ended with a saddle or a resting form over 0.1 eV lower, and 2 with one that much higher, by up to 23% of the barrier. Binding energies are less sure in proportion. The denser mesh moved 7 of them by 0.03 eV on average (9% of their size, and 0.06 eV at most), and the larger cells moved 10 by 0.04 eV (10%, and 0.14 eV at most).", "host": {"name": "TiSi", "structure": "FeB type", "space_group": "Pnma (62)", "r²SCAN lattice constants, Å": [6.507, 3.631, 4.99], "r²SCAN bulk modulus, GPa": 155, "supercell": "96 sites, at least 11.91 Å from their images", "formation energy, eV per atom": {"r²SCAN": -0.81, "PBEsol": -0.85, "RPBE": -0.74, "optB86b-vdW": -0.77}, "r²SCAN mean Bader charges, e": {"Ti": 1.26, "Si": -1.26}, "r²SCAN chemical potentials, in eV from the pure elements'": {"Ti-rich": {"Ti": 0.0, "Si": -1.61}, "Si-rich": {"Ti": -1.61, "Si": 0.0}}}, "values": {"migration barrier, eV": {"r²SCAN": 2.47, "PBEsol": 2.38, "RPBE": 2.33, "optB86b-vdW": 2.31}, "vacancy's formation energy, eV": {"against pure Si": {"r²SCAN": 2.82, "PBEsol": 3.01, "RPBE": 2.55, "optB86b-vdW": 2.8}, "Ti-rich": {"r²SCAN": 1.21, "PBEsol": 1.3, "RPBE": 1.07, "optB86b-vdW": 1.25}, "Si-rich": {"r²SCAN": 2.82, "PBEsol": 3.01, "RPBE": 2.55, "optB86b-vdW": 2.8}}, "activation energy with equilibrium vacancies, eV": {"Ti-rich": {"r²SCAN": 3.71, "PBEsol": 3.72, "RPBE": 3.43, "optB86b-vdW": 3.59}, "Si-rich": {"r²SCAN": 5.32, "PBEsol": 5.42, "RPBE": 4.91, "optB86b-vdW": 5.14}}, "binding energy of the lowest pair, eV": {"r²SCAN": -0.03, "PBEsol": -0.04, "RPBE": -0.03, "optB86b-vdW": -0.03}, "activation energy at a fixed concentration of vacancies, eV": {"r²SCAN": 2.5, "PBEsol": 2.42, "RPBE": 2.36, "optB86b-vdW": 2.34}, "r²SCAN binding energy of a pair 4.99 Å apart, eV": -0.04, "the path's highest hop that moves the guest": {"in which": "an atom of Si moves 2.35 Å and the guest moves 2.03 Å", "its top over the lowest pair, eV": {"r²SCAN": 2.47, "PBEsol": 2.38, "RPBE": 2.33, "optB86b-vdW": 2.31}}, "directions": "That barrier is for travel along [0 1 0] or any equivalent. A vacancy that goes further than 5.0 Å from the guest wasn't tried, and might open more directions at that barrier.", "migration barrier within the (0 0 1) plane or any equivalent (an upper bound), eV": {"r²SCAN": 2.92, "PBEsol": 2.85, "RPBE": 2.66, "optB86b-vdW": 2.76}, "migration barrier in all three dimensions (an upper bound), eV": {"r²SCAN": 3.07, "PBEsol": 2.97, "RPBE": 2.8, "optB86b-vdW": 2.87}, "agreement": "r²SCAN, PBEsol, RPBE and optB86b-vdW put the migration barrier from 2.31 to 2.47 eV, a spread of 6% of r²SCAN's value."}, "rates": {"about": "Each is log₁₀ of a rate in s⁻¹, as ν exp(−E/kT) with that functional's energy. ν is 6.5 THz, the frequency in a sine-shaped well of the limiting hop's r²SCAN height, length and mass. That leaves out the entropy and the number of equivalent hops, which can add two or more decades, and an error of 0.1 eV is 0.75 decades at 400 °C.", "one pair's passages over the highest saddle": {"100 °C": {"r²SCAN": -20.6, "PBEsol": -19.3, "RPBE": -18.6, "optB86b-vdW": -18.4}, "400 °C": {"r²SCAN": -5.7, "PBEsol": -5.0, "RPBE": -4.6, "optB86b-vdW": -4.5}, "800 °C": {"r²SCAN": 1.2, "PBEsol": 1.6, "RPBE": 1.9, "optB86b-vdW": 2.0}}}, "the lowest form, in r²SCAN": {"form": "The guest is on a site of Si, 0.06 Å from its centre. Empty site: Si (4.0 Å from the guest).", "guest's nearest atoms' distances, Å": {"Si": [2.34, 2.34], "Ti": [2.6, 2.61, 2.63, 2.65, 2.65, 2.8, 2.81]}, "guest's Bader charge, e": 0.79, "guest's Bader volume, Å³": 2.9, "guest's moment, μB": 0.0, "relaxation volume, Å³": -1.3, "atoms around the guest (x y z from it, Å)": "Si -0.53 1.76 1.44; Si -0.52 -1.78 1.44; Ti -1.43 1.87 -1.09; Ti -1.43 -1.88 -1.11; Ti 0.91 -0.01 -2.47; Ti 1.87 1.87 0.15; Ti 1.87 -1.88 0.14; Ti -2.40 0.00 1.44; Ti 0.88 -0.01 2.67; Si -3.16 -0.01 -0.97; Si 3.19 0.00 -0.99"}, "the highest saddle, in r²SCAN": {"on a hop in which": "an atom of Si moves 2.35 Å and the guest moves 2.03 Å", "guest's nearest atoms' distances, Å": {"Si": [2.34, 2.36, 2.37, 2.55, 2.59], "Ti": [2.61, 2.84, 2.9, 2.96]}, "guest's Bader charge, e": 0.82, "guest's Bader volume, Å³": 3.0, "guest's moment, μB": 0.01, "relaxation volume, Å³": 0.8, "atoms around the guest (x y z from it, Å)": "Si 1.59 -0.91 1.45; Si -1.44 -1.85 -0.31; Si -1.45 1.85 -0.33; Si 1.80 1.65 0.73; Si -1.87 0.01 -1.79; Ti 1.22 0.04 -2.30; Ti -0.55 1.83 2.10; Ti -0.63 -1.87 2.13; Ti -2.84 0.00 0.82"}, "path": {"about": "Energies here are r²SCAN's with the quicker settings, over form A, which is the lowest with the final ones. These hops can be repeated without end, and each round advances the guest by 3.63 Å along [0 1 0] on average.", "forms": {"A": {"energy, eV": 0.0, "form": "The guest is on a site of Si, 0.06 Å from its centre. Empty site: Si (4.0 Å from the guest)."}, "B": {"energy, eV": 0.01, "form": "The guest is on a site of Si, 0.08 Å from its centre. Empty site: Si (4.9 Å from the guest)."}, "C": {"energy, eV": 0.92, "form": "The guest is on a site of Si, 0.5 Å from its centre. Empty or shared sites: Ti (2.1 Å from the guest), Si (3.6 Å from the guest). An atom of Ti (3.0 Å from the guest) lies off the sites, 2.66 Å from an atom of Ti."}, "D": {"energy, eV": 1.48, "form": "The guest lies off the sites, 0.8 Å from the nearest. Empty or shared sites: Ti (0.8 Å from the guest), Si (2.1 Å from the guest). An atom of Ti (2.8 Å from the guest) stands on a site of Si."}}, "hops": [{"from": "A", "to": "B", "in which": "an atom of Si moves 2.2 Å", "top, eV": 0.9}, {"from": "B", "to": "A", "in which": "an atom of Si moves 2.2 Å", "top, eV": 0.9}, {"from": "A", "to": "C", "in which": "an atom of Ti moves 1.76 Å", "top, eV": 1.0}, {"from": "C", "to": "D", "in which": "an atom of Si moves 2.35 Å and the guest moves 2.03 Å", "top, eV": 2.55}, {"from": "D", "to": "C", "in which": "an atom of Si moves 2.35 Å and the guest moves 2.03 Å", "top, eV": 2.55}, {"from": "C", "to": "A", "in which": "an atom of Ti moves 1.76 Å", "top, eV": 1.0}]}, "run_times": ["r²SCAN relaxation of the perfect supercell, in our DFT code (96 atoms): 67 s on 16 vCPUs (AMD EPYC).", "r²SCAN single points at the full cutoff, on the fine mesh with a search for lower electronic states, and on the coarse mesh, in our DFT code, 11 runs (95 to 96 atoms): 22 to 53 s each on one H100.", "single points in PBEsol, RPBE, optB86b-vdW, in our DFT code, 4 runs (95 to 96 atoms): 9 to 126 s each on one H100.", "relaxations of a reference crystal or molecule in each functional, in our DFT code, 8 runs (2 to 8 atoms): 5 to 53 s each on 8 vCPUs (AMD EPYC).", "a search for forms and paths with the learned potential PET-MAD-S 1.6, which only proposes structures (95 atoms): 931 s on 8 vCPUs (AMD EPYC).", "a stretch of the search for the lowest path, which is many r²SCAN relaxations and elastic bands, in our DFT code (95 atoms): 222 s on one H100.", "a search for single sites' forms with the learned potential PET-MAD-S 1.6, which only proposes structures, 2 runs (95 to 96 atoms): 65 to 282 s each on 4 vCPUs (Intel Xeon).", "r²SCAN relaxations of one site, in our DFT code, 2 runs (95 to 96 atoms): 69 to 70 s each on 8 vCPUs (AMD EPYC, AMD EPYC 9755)."]}